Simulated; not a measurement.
{"material": "Ni₄B₃ on Si(111)", "family": "metallic compounds on silicon and germanium", "design": {"semiconductor": "Si", "face": "(111)", "contact": "Ni4B3"}, "name": "Ni₄B₃ on Si(111)", "semiconductor": "Si", "semiconductor_face": "(111)", "contact": "Ni4B3", "contact_structure": "relaxed from COD 1510942", "contact_space_group": "C2/c", "spin": "none, so any magnetic order is left out", "terminating_element": null, "segregated_element": null, "method": "Periodic cells of alternating semiconductor and contact, each with two interfaces and its own orientation of the contact, which takes the strain. The learned potential PET-MAD chose each cell's endings and arrangement. Our DFT code then relaxed all but the semiconductor's middle in r²SCAN (PAW, 480 eV). A barrier joins r²SCAN's Fermi level to the bulk's HSE06 band edges through the electrostatic potential in that middle, with spin–orbit coupling in the valence edge. It and the interface energy are means of the cell's two interfaces. The interface energy is against the bulk semiconductor and the strained contact, whose strain energy is the learned potential's, at the chemical potentials given, which are in the middle of any range that is left free, and against the pure element for any added atoms. That with no reservoir has each cell at the potentials that favour it least, of those that the two crystals allow. A relaxation has settled once its forces are under 0.12 eV/Å and the next step promises under 0.03 eV, or once they are under 0.35 eV/Å and two steps have gained under 0.03 eV.", "check_against_measurements": {"summary": "This method failed its comparison with measurements on such contacts. Against published barriers of 12 compound contacts on Si and Ge, half of them sputtered nitrides and most with one reading, it was 0.30 eV off (root mean square). The difference between two contacts was 0.36 eV off, which is worse than the 0.26 eV of predicting none, and had the right sign in only 7 of 18 pairs that differ by 0.2 eV or more. Three of the nitrides, including the worst miss, had an amorphous layer at the interface, which the calculation lacks, but it fails without them too. SiGe and interface energies are unchecked. So these values are this method's, and aren't known to be a real contact's.", "properties": {}}, "notes": ["every interface is clean and at 0 K; the search lets the outer 3 to 4 Å of each crystal mix, which for a reactive metal can take up most or all of the contact, as that may be only 11 Å thick", "the search is short and can miss the lowest arrangement, and the barriers have no image lowering or band bending", "the k-mesh is shifted to leave out the zone's centre, so states at a band's very edge aren't sampled; a negative barrier means that the Fermi level lies in the band, and its size is rough", "VASP supplied the band edges' small steps from the k-mesh to the true extrema, and the spin–orbit shift"], "electron_barrier_eV": 0.58, "hole_barrier_eV": 0.54, "hse06_band_gap_eV": 1.12, "interface_energy_J_per_m2": 0.62, "interface_energy_with_no_reservoir_J_per_m2": 0.85, "values_are": "means over the cells", "cells_without_a_result": 0, "barrier_standard_error_eV": 0.08, "barrier_standard_error_is": "from the 0.14 eV by which such a contact's cells usually scatter", "chemical_potentials_against_the_elements_eV": {"Si": 0.0, "Ni": -0.24, "B": -0.33}, "cells": [{"contact_face": "(001)", "contact_strains_percent": [4.4, -3.7], "area_angstrom2": 76.9, "formula": "B48Ni72Si96", "electron_barrier_eV": 0.6, "hole_barrier_eV": 0.52, "interface_energy_J_per_m2": 0.62, "depth_of_the_deepest_atom_whose_bonding_differs_from_the_bulks_angstrom": 3.8, "k_mesh": [4, 4, 1], "largest_force_eV_per_angstrom": 0.085, "relaxation_settled": true, "thickest_mixed_layer_angstrom": 1.1, "contact_atoms": 120, "contact_atoms_over_3.6_angstrom_from_the_semiconductors": 64, "structure_from_the_learned_potential": {"lattice_angstrom": [[-7.693, 0.0, 0.0], [1.923, -9.993, 0.0], [-3.656, -0.278, 37.901]], "species": ["B", "B", "B", "B", "B", "Ni", "Ni", "Ni", "Ni", "Ni", "Ni", "Ni", "Ni", "Ni", "Ni", "B", "B", "B", "B", "B", "Ni", "Ni", "Ni", "B", "B", "B", "Ni", "Ni", "Ni", "Ni", "Ni", "Ni", "B", "Si", "Ni", "Si", "Si", "Si", "Si", "Si", "Ni", "Si", "Si", "Si", "Si", "Si", "Si", "Si", "Si", "Si", "Si", "Si", "Si", "Si", "Si", "Si", "Si", "Si", "Si", "Si", "Si", "Si", "Si", "Si", "Si", "Si", "Si", "Si", "Si", "Si", "Si", "Si", "Si", "Si", "Si", "Si", "Si", "Si", "Si", "Si", "Si", "Si", "Si", "Si", "Si", "Si", "Si", "Si", "Si", "Si", "Si", "Si", "Si", "Si", "Si", "Si", "Si", "Si", "Si", "Si", "Si", "Si", "Si", "Si", "Si", "Si", "Si", "Si", "Si", "Si", "Si", "Si", "Si", "Si", "Si", "Si", "Si", "Si", "Si", "Si", "Si", "Si", "Si", "Si", "Si", "Ni", "Si", "Si", "Si", "Si", "Si", "Si", "Ni", "B", "Ni", "Ni", "Ni", "Ni", "B", "Ni", "Ni", "B", "Ni", "B", "Ni", "Ni", "B", "B", "B", "B", "B", "Ni", "Ni", "Ni", "Ni", "Ni", "Ni", "Ni", "Ni", "Ni", "Ni", "B", "B", "B", "B", "B", "Ni", "Ni", "Ni", "Ni", "Ni", "B", "B", "B", "B", "B", "Ni", "Ni", "Ni", "Ni", "Ni", "B", "B", "B", "B", "B", "Ni", "Ni", "Ni", "Ni", "Ni", "Ni", "Ni", "Ni", "Ni", "Ni", "B", "B", "B", "B", "B", "Ni", "Ni", "Ni", "Ni", "Ni", "B", "B", "B", "B", "B", "Ni", "Ni", "Ni", "Ni", "Ni"], "cartesian_positions_angstrom": [[-5.768, -3.033, -14.158], [-3.051, -9.014, -14.075], [1.179, -6.984, -14.022], [-1.566, -1.003, -14.021], [-2.313, -5.062, -13.971], [0.336, -1.577, -13.852], [-3.855, -3.573, -13.813], [-0.393, -5.569, -13.8], [-1.142, -9.562, -13.816], [-4.616, -7.562, -13.647], [-4.933, -1.156, -13.606], [-5.695, -5.143, -13.421], [1.233, -9.178, -13.437], [-1.49, -3.162, -13.409], [-2.221, -7.191, -13.418], [0.459, -3.687, -13.282], [-4.521, -9.697, -13.258], [-0.273, -7.682, -13.229], [-3.016, -1.685, -13.22], [-3.777, -5.745, -13.043], [-5.747, -2.927, -12.072], [-2.981, -9.234, -11.985], [1.281, -7.159, -11.933], [-4.258, -4.447, -11.878], [-0.023, -2.513, -11.892], [-4.957, -8.582, -11.866], [-2.257, -5.105, -11.841], [-1.528, -1.141, -11.813], [-3.442, -2.628, -11.511], [-6.802, -0.706, -11.53], [-0.646, -8.559, -11.48], [0.167, -4.556, -11.483], [-4.9, -1.248, -11.497], [-2.473, -7.286, -10.963], [-4.384, -6.15, -10.833], [-1.501, -3.281, -10.588], [1.226, -9.32, -10.577], [-3.374, -0.409, -10.488], [-0.291, -6.455, -10.426], [-5.637, -4.321, -10.299], [-4.374, -8.48, -9.935], [-3.947, -6.599, -8.522], [-5.745, -9.888, -8.321], [-1.821, -3.329, -8.249], [-3.764, -0.081, -8.2], [-5.711, -3.395, -8.162], [-0.063, -6.652, -8.129], [-3.77, -8.839, -7.553], [0.072, -2.164, -7.509], [-2.013, -5.558, -7.49], [-3.773, -2.28, -7.442], [0.019, -8.882, -7.42], [-5.791, -5.606, -7.401], [0.0, -2.221, -5.104], [0.0, -8.883, -5.104], [-3.846, -2.221, -5.104], [-3.846, -8.883, -5.104], [-5.77, -5.552, -5.104], [-1.923, -5.552, -5.104], [-5.77, -1.11, -4.318], [-5.77, -7.773, -4.318], [-1.923, -1.11, -4.318], [-1.923, -7.773, -4.318], [-3.846, -4.442, -4.318], [0.0, -4.442, -4.318], [-5.77, -1.11, -1.963], [-5.77, -7.773, -1.963], [-1.923, -1.11, -1.963], [-1.923, -7.773, -1.963], [-3.846, -4.442, -1.963], [0.0, -4.442, -1.963], [-3.846, 0.0, -1.178], [-3.846, -6.662, -1.178], [0.0, 0.0, -1.178], [0.0, -6.662, -1.178], [-1.923, -3.331, -1.178], [-5.77, -3.331, -1.178], [-3.846, 0.0, 1.178], [-3.846, -6.662, 1.178], [0.0, 0.0, 1.178], [0.0, -6.662, 1.178], [-1.923, -3.331, 1.178], [-5.77, -3.331, 1.178], [0.0, -8.883, 1.963], [-1.923, -5.552, 1.963], [-3.846, -8.883, 1.963], [-5.77, -5.552, 1.963], [0.0, -2.221, 1.963], [-3.846, -2.221, 1.963], [0.0, -8.883, 4.318], [-1.923, -5.552, 4.318], [-3.846, -8.883, 4.318], [-5.77, -5.552, 4.318], [0.0, -2.221, 4.318], [-3.846, -2.221, 4.318], [-5.77, -7.773, 5.104], [0.0, -4.442, 5.104], [-1.923, -7.773, 5.104], [-3.846, -4.442, 5.104], [-5.77, -1.11, 5.104], [-1.923, -1.11, 5.104], [-0.027, -4.453, 7.423], [-5.759, -1.092, 7.451], [-3.87, -4.447, 7.464], [-5.758, -7.775, 7.467], [-1.94, -7.788, 7.488], [-1.917, -1.088, 7.489], [-5.817, -3.322, 8.163], [-1.936, -3.336, 8.2], [0.002, -6.666, 8.21], [-5.733, -9.985, 8.285], [-3.856, -6.658, 8.31], [-3.856, -0.008, 8.333], [-5.875, -3.319, 10.481], [-1.952, -3.372, 10.534], [0.021, -6.687, 10.545], [-5.684, -9.975, 10.66], [-3.848, -6.75, 10.718], [-3.876, -0.012, 10.748], [-3.914, -2.334, 11.272], [0.053, -8.888, 11.317], [-0.094, -2.211, 11.365], [-1.89, -5.579, 11.381], [-5.82, -5.477, 11.387], [-3.828, -8.891, 11.751], [-3.894, -5.805, 12.894], [-4.274, -3.41, 13.325], [0.325, -8.809, 13.617], [-1.392, -5.874, 13.678], [-6.138, -4.936, 13.7], [-0.417, -2.087, 13.715], [-2.057, -9.981, 13.904], [-3.767, -8.494, 14.116], [-5.669, -8.045, 14.491], [-2.044, -0.774, 14.601], [0.502, -6.705, 14.598], [-6.174, -2.758, 14.59], [-2.923, -4.528, 14.728], [-2.938, -6.676, 14.829], [-7.477, -0.089, 14.923], [-0.457, -4.162, 14.948], [-1.994, -2.773, 15.009], [-1.431, -8.056, 14.995], [-5.565, -0.772, 15.003], [-3.978, -2.095, 15.102], [-4.856, -6.308, 15.112], [-4.098, -9.524, 16.218], [-6.713, -3.598, 16.326], [-3.353, -5.583, 16.352], [0.112, -7.559, 16.354], [-2.511, -1.58, 16.392], [-0.555, -2.116, 16.497], [-4.076, -0.069, 16.511], [-1.392, -6.064, 16.536], [-4.811, -4.104, 16.629], [-5.648, -8.118, 16.625], [-3.233, -7.695, 16.732], [1.001, -5.693, 16.918], [-5.895, -1.704, 16.899], [0.225, -9.701, 16.958], [-2.406, -3.696, 16.977], [-0.497, -4.265, 17.129], [-7.473, -0.235, 17.104], [-1.339, -8.245, 17.14], [-4.798, -6.249, 17.189], [-3.992, -2.25, 17.214], [0.179, -7.638, 18.367], [-4.03, -9.599, 18.292], [-2.496, -1.629, 18.386], [-6.704, -3.625, 18.351], [-3.257, -5.667, 18.359], [-1.87, -7.243, 18.648], [1.592, -9.226, 18.614], [-4.588, -1.24, 18.647], [-1.075, -3.249, 18.623], [-5.335, -5.238, 18.65], [-0.803, -5.364, 18.879], [-5.052, -7.348, 18.907], [-1.601, -9.354, 18.865], [-0.036, -1.351, 18.838], [-4.272, -3.363, 18.923], [1.2, -8.125, 20.082], [-4.967, -0.122, 20.057], [-1.472, -2.138, 20.047], [-5.722, -4.141, 20.095], [-2.246, -6.129, 20.08], [1.144, -5.986, 20.396], [-3.085, -7.978, 20.348], [0.371, -9.979, 20.322], [-5.789, -1.977, 20.342], [-2.306, -3.99, 20.336], [-0.723, -7.574, 20.678], [-4.96, -9.557, 20.633], [-3.431, -1.563, 20.668], [0.058, -3.581, 20.653], [-4.181, -5.566, 20.679], [-0.768, -5.436, 20.952], [-5.012, -7.416, 20.951], [-1.567, -9.422, 20.924], [-0.009, -1.418, 20.904], [-4.264, -3.419, 20.95], [1.242, -8.186, 22.135], [-4.931, -0.186, 22.132], [-1.465, -2.195, 22.062], [-5.701, -4.217, 22.166], [-2.214, -6.199, 22.14], [-5.408, -6.315, 22.414], [-1.953, -8.308, 22.367], [-0.4, -0.316, 22.352], [-4.653, -2.312, 22.383], [-1.139, -4.328, 22.355], [0.214, -5.958, 22.743], [-3.993, -7.896, 22.664], [-0.553, -9.886, 22.641], [-6.706, -1.928, 22.644], [-3.248, -3.936, 22.621]]}, "structure_relaxed_in_r2scan": {"lattice_angstrom": [[-7.693, 0.0, 0.0], [1.923, -9.993, 0.0], [-3.676, -0.254, 37.92]], "species": ["B", "B", "B", "B", "B", "Ni", "Ni", "Ni", "Ni", "Ni", "Ni", "Ni", "Ni", "Ni", "Ni", "B", "B", "B", "B", "B", "Ni", "Ni", "Ni", "B", "B", "B", "Ni", "Ni", "Ni", "Ni", "Ni", "Ni", "B", "Si", "Ni", "Si", "Si", "Si", "Si", "Si", "Ni", "Si", "Si", "Si", "Si", "Si", "Si", "Si", "Si", "Si", "Si", "Si", "Si", "Si", "Si", "Si", "Si", "Si", "Si", "Si", "Si", "Si", "Si", "Si", "Si", "Si", "Si", "Si", "Si", "Si", "Si", "Si", "Si", "Si", "Si", "Si", "Si", "Si", "Si", "Si", "Si", "Si", "Si", "Si", "Si", "Si", "Si", "Si", "Si", "Si", "Si", "Si", "Si", "Si", "Si", "Si", "Si", "Si", "Si", "Si", "Si", "Si", "Si", "Si", "Si", "Si", "Si", "Si", "Si", "Si", "Si", "Si", "Si", "Si", "Si", "Si", "Si", "Si", "Si", "Si", "Si", "Si", "Si", "Si", "Si", "Ni", "Si", "Si", "Si", "Si", "Si", "Si", "Ni", "B", "Ni", "Ni", "Ni", "Ni", "B", "Ni", "Ni", "B", "Ni", "B", "Ni", "Ni", "B", "B", "B", "B", "B", "Ni", "Ni", "Ni", "Ni", "Ni", "Ni", "Ni", "Ni", "Ni", "Ni", "B", "B", "B", "B", "B", "Ni", "Ni", "Ni", "Ni", "Ni", "B", "B", "B", "B", "B", "Ni", "Ni", "Ni", "Ni", "Ni", "B", "B", "B", "B", "B", "Ni", "Ni", "Ni", "Ni", "Ni", "Ni", "Ni", "Ni", "Ni", "Ni", "B", "B", "B", "B", "B", "Ni", "Ni", "Ni", "Ni", "Ni", "B", "B", "B", "B", "B", "Ni", "Ni", "Ni", "Ni", "Ni"], "cartesian_positions_angstrom": [[-5.76, -3.055, -14.183], [-3.042, -9.025, -14.083], [1.201, -6.994, -14.034], [-1.568, -1.02, -14.032], [-2.316, -5.076, -13.97], [0.347, -1.606, -13.897], [-3.851, -3.594, -13.816], [-0.383, -5.584, -13.835], [-1.144, -9.591, -13.813], [-4.6, -7.584, -13.648], [-4.925, -1.163, -13.63], [-5.691, -5.139, -13.447], [1.243, -9.197, -13.47], [-1.486, -3.162, -13.423], [-2.201, -7.183, -13.448], [0.456, -3.702, -13.299], [-4.518, -9.729, -13.264], [-0.26, -7.685, -13.225], [-3.017, -1.698, -13.221], [-3.77, -5.756, -13.038], [-5.763, -2.941, -12.099], [-2.976, -9.25, -11.985], [1.292, -7.152, -11.952], [-4.289, -4.465, -11.899], [-0.049, -2.524, -11.922], [-4.966, -8.609, -11.888], [-2.254, -5.087, -11.856], [-1.55, -1.126, -11.807], [-3.469, -2.632, -11.514], [-6.814, -0.725, -11.559], [-0.633, -8.559, -11.486], [0.16, -4.557, -11.495], [-4.921, -1.262, -11.504], [-2.48, -7.282, -11.002], [-4.337, -6.098, -10.776], [-1.502, -3.246, -10.591], [1.238, -9.328, -10.568], [-3.387, -0.411, -10.495], [-0.302, -6.464, -10.442], [-5.643, -4.302, -10.3], [-4.382, -8.431, -9.951], [-3.952, -6.59, -8.494], [-5.746, -9.878, -8.313], [-1.823, -3.327, -8.25], [-3.771, -0.076, -8.212], [-5.726, -3.384, -8.164], [-0.065, -6.645, -8.144], [-3.767, -8.825, -7.552], [0.063, -2.158, -7.503], [-2.016, -5.557, -7.482], [-3.777, -2.276, -7.444], [0.016, -8.877, -7.424], [-5.798, -5.595, -7.398], [0.0, -2.221, -5.104], [0.0, -8.883, -5.104], [-3.846, -2.221, -5.104], [-3.846, -8.883, -5.104], [-5.77, -5.552, -5.104], [-1.923, -5.552, -5.104], [-5.77, -1.11, -4.318], [-5.77, -7.773, -4.318], [-1.923, -1.11, -4.318], [-1.923, -7.773, -4.318], [-3.846, -4.442, -4.318], [0.0, -4.442, -4.318], [-5.77, -1.11, -1.963], [-5.77, -7.773, -1.963], [-1.923, -1.11, -1.963], [-1.923, -7.773, -1.963], [-3.846, -4.442, -1.963], [0.0, -4.442, -1.963], [-3.846, 0.0, -1.178], [-3.846, -6.662, -1.178], [0.0, 0.0, -1.178], [0.0, -6.662, -1.178], [-1.923, -3.331, -1.178], [-5.77, -3.331, -1.178], [-3.846, 0.0, 1.178], [-3.846, -6.662, 1.178], [0.0, 0.0, 1.178], [0.0, -6.662, 1.178], [-1.923, -3.331, 1.178], [-5.77, -3.331, 1.178], [0.0, -8.883, 1.963], [-1.923, -5.552, 1.963], [-3.846, -8.883, 1.963], [-5.77, -5.552, 1.963], [0.0, -2.221, 1.963], [-3.846, -2.221, 1.963], [0.0, -8.883, 4.318], [-1.923, -5.552, 4.318], [-3.846, -8.883, 4.318], [-5.77, -5.552, 4.318], [0.0, -2.221, 4.318], [-3.846, -2.221, 4.318], [-5.77, -7.773, 5.104], [0.0, -4.442, 5.104], [-1.923, -7.773, 5.104], [-3.846, -4.442, 5.104], [-5.77, -1.11, 5.104], [-1.923, -1.11, 5.104], [-0.028, -4.452, 7.423], [-5.761, -1.093, 7.449], [-3.87, -4.438, 7.464], [-5.755, -7.773, 7.467], [-1.941, -7.78, 7.483], [-1.919, -1.085, 7.494], [-5.821, -3.321, 8.169], [-1.934, -3.333, 8.208], [0.002, -6.664, 8.204], [-5.732, -9.983, 8.284], [-3.855, -6.647, 8.301], [-3.862, -0.0, 8.321], [-5.88, -3.325, 10.493], [-1.957, -3.377, 10.547], [-0.004, -6.695, 10.54], [-5.687, -9.976, 10.658], [-3.876, -6.758, 10.697], [-3.905, 0.003, 10.732], [-3.918, -2.317, 11.277], [0.038, -8.898, 11.307], [-0.097, -2.211, 11.368], [-1.912, -5.591, 11.381], [-5.842, -5.491, 11.395], [-3.849, -8.872, 11.755], [-3.912, -5.81, 12.88], [-4.26, -3.417, 13.314], [0.328, -8.811, 13.603], [-1.409, -5.908, 13.671], [-6.122, -4.922, 13.708], [-0.423, -2.108, 13.716], [-2.049, -9.991, 13.875], [-3.769, -8.51, 14.138], [-5.67, -8.085, 14.501], [-2.046, -0.773, 14.603], [0.51, -6.702, 14.56], [-6.168, -2.737, 14.606], [-2.908, -4.521, 14.729], [-2.928, -6.678, 14.864], [-7.479, -0.123, 14.948], [-0.431, -4.19, 14.925], [-1.969, -2.78, 15.038], [-1.419, -8.061, 15.0], [-5.533, -0.742, 15.018], [-3.971, -2.107, 15.107], [-4.854, -6.332, 15.111], [-4.094, -9.51, 16.216], [-6.7, -3.601, 16.314], [-3.348, -5.584, 16.345], [0.13, -7.553, 16.327], [-2.5, -1.593, 16.389], [-0.541, -2.134, 16.508], [-4.07, -0.074, 16.51], [-1.388, -6.061, 16.543], [-4.799, -4.124, 16.644], [-5.642, -8.134, 16.627], [-3.231, -7.686, 16.758], [1.016, -5.675, 16.88], [-5.88, -1.699, 16.9], [0.237, -9.706, 16.97], [-2.395, -3.686, 17.002], [-0.482, -4.262, 17.133], [-7.455, -0.233, 17.104], [-1.32, -8.245, 17.132], [-4.793, -6.252, 17.195], [-3.977, -2.239, 17.22], [0.216, -7.634, 18.345], [-4.003, -9.604, 18.293], [-2.477, -1.614, 18.395], [-6.674, -3.614, 18.337], [-3.233, -5.643, 18.356], [-1.834, -7.221, 18.639], [1.62, -9.21, 18.626], [-4.556, -1.235, 18.672], [-1.04, -3.233, 18.629], [-5.31, -5.226, 18.654], [-0.774, -5.352, 18.884], [-5.025, -7.339, 18.91], [-1.588, -9.327, 18.868], [-0.021, -1.331, 18.847], [-4.261, -3.35, 18.923], [1.204, -8.117, 20.085], [-4.967, -0.109, 20.062], [-1.476, -2.127, 20.054], [-5.73, -4.139, 20.102], [-2.244, -6.121, 20.082], [1.159, -6.001, 20.418], [-3.076, -7.983, 20.378], [0.376, -9.983, 20.338], [-5.78, -1.981, 20.362], [-2.299, -3.998, 20.342], [-0.726, -7.565, 20.652], [-4.967, -9.547, 20.617], [-3.439, -1.558, 20.663], [0.048, -3.572, 20.633], [-4.185, -5.558, 20.673], [-0.755, -5.441, 20.953], [-5.006, -7.423, 20.953], [-1.561, -9.426, 20.928], [-0.002, -1.417, 20.91], [-4.262, -3.425, 20.947], [1.228, -8.191, 22.134], [-4.95, -0.2, 22.124], [-1.48, -2.197, 22.061], [-5.717, -4.227, 22.17], [-2.225, -6.207, 22.135], [-5.434, -6.322, 22.42], [-1.984, -8.312, 22.362], [-0.428, -0.32, 22.355], [-4.682, -2.316, 22.386], [-1.166, -4.327, 22.34], [0.189, -5.961, 22.745], [-4.016, -7.898, 22.686], [-0.577, -9.89, 22.65], [-6.736, -1.936, 22.66], [-3.268, -3.941, 22.612]]}}, {"contact_face": "(001)", "contact_strains_percent": [4.4, -3.7], "area_angstrom2": 76.9, "formula": "B63Ni92Si84", "electron_barrier_eV": 0.57, "hole_barrier_eV": 0.55, "interface_energy_J_per_m2": 0.64, "rough_electron_barriers_at_the_semiconductors_upper_and_lower_faces_from_the_field_in_its_middle_eV": [0.73, 0.41], "depth_of_the_deepest_atom_whose_bonding_differs_from_the_bulks_angstrom": 3.9, "k_mesh": [4, 4, 1], "largest_force_eV_per_angstrom": 0.071, "relaxation_settled": true, "thickest_mixed_layer_angstrom": 0.8, "contact_atoms": 155, "contact_atoms_over_3.6_angstrom_from_the_semiconductors": 99, "structure_from_the_learned_potential": {"lattice_angstrom": [[-7.693, 0.0, 0.0], [1.923, -9.993, 0.0], [-4.513, 3.599, 38.571]], "species": ["B", "B", "B", "B", "B", "Ni", "Ni", "Ni", "Ni", "Ni", "Ni", "Ni", "Ni", "Ni", "Ni", "B", "B", "B", "B", "B", "Ni", "B", "B", "Ni", "Ni", "B", "B", "Ni", "Ni", "B", "Ni", "Ni", "Ni", "Ni", "Ni", "Si", "Si", "Si", "Si", "Si", "Si", "Ni", "Ni", "Si", "Si", "Si", "Si", "Si", "Si", "Si", "Si", "Si", "Si", "Si", "Si", "Si", "Si", "Si", "Si", "Si", "Si", "Si", "Si", "Si", "Si", "Si", "Si", "Si", "Si", "Si", "Si", "Si", "Si", "Si", "Si", "Si", "Si", "Si", "Si", "Si", "Si", "Si", "Si", "Si", "Si", "Si", "Si", "Si", "Si", "Si", "Si", "Si", "Si", "Si", "Si", "Si", "Si", "Si", "Si", "Si", "Si", "Si", "Si", "Si", "Si", "Si", "Si", "Si", "Si", "Si", "Si", "Si", "Si", "Si", "Si", "Si", "Si", "Si", "Si", "Si", "Ni", "B", "Si", "Ni", "Ni", "Ni", "Ni", "B", "Ni", "B", "Ni", "Ni", "Ni", "Ni", "B", "B", "B", "B", "B", "Ni", "Ni", "Ni", "Ni", "Ni", "Ni", "Ni", "Ni", "Ni", "Ni", "B", "B", "B", "B", "B", "Ni", "Ni", "Ni", "Ni", "Ni", "B", "B", "B", "B", "B", "Ni", "Ni", "Ni", "Ni", "Ni", "B", "B", "B", "B", "B", "Ni", "Ni", "Ni", "Ni", "Ni", "Ni", "Ni", "Ni", "Ni", "Ni", "B", "B", "B", "B", "B", "Ni", "Ni", "Ni", "Ni", "Ni", "B", "B", "B", "B", "B", "Ni", "Ni", "Ni", "Ni", "Ni", "B", "B", "B", "B", "B", "Ni", "Ni", "Ni", "Ni", "Ni", "Ni", "Ni", "Ni", "Ni", "Ni", "B", "B", "B", "B", "B", "Ni", "Ni", "Ni", "Ni", "Ni", "B", "B", "B", "B", "B", "Ni", "Ni", "Ni", "Ni", "Ni"], "cartesian_positions_angstrom": [[-5.329, -9.253, -14.166], [-3.777, -1.283, -14.136], [-4.563, -5.263, -14.112], [-0.328, -3.287, -14.114], [-1.12, -7.262, -14.096], [-7.169, -1.445, -13.89], [-0.283, -5.43, -13.837], [-1.015, -9.435, -13.867], [-3.724, -3.427, -13.83], [-4.51, -7.425, -13.781], [-6.107, -3.821, -13.572], [-3.382, -9.858, -13.569], [-1.842, -1.867, -13.525], [0.785, -7.785, -13.495], [-2.656, -5.837, -13.466], [-1.016, 0.026, -13.332], [-6.033, -5.947, -13.276], [-1.783, -3.99, -13.253], [-5.236, -1.971, -13.29], [-2.572, -7.985, -13.25], [-5.407, -9.158, -12.065], [-0.471, -1.174, -12.066], [-1.987, -9.143, -12.006], [-4.668, -5.121, -11.986], [-3.771, -1.29, -11.96], [-4.739, -3.084, -11.945], [-1.288, -5.134, -11.9], [-1.196, -7.2, -11.907], [-0.363, -3.238, -11.91], [-5.478, -7.071, -11.922], [0.649, -5.606, -11.508], [-2.783, -3.717, -11.487], [-0.066, -9.68, -11.513], [-6.214, -1.586, -11.484], [-3.527, -7.882, -11.436], [0.676, -7.766, -10.63], [-1.945, -1.87, -10.584], [-2.989, -5.9, -10.581], [-6.153, -3.768, -10.546], [-3.006, -9.968, -10.449], [0.021, -0.306, -10.198], [-5.218, -6.404, -9.969], [-1.098, -4.923, -9.836], [0.133, -6.653, -8.489], [-1.898, -3.156, -8.465], [-3.986, -0.011, -8.265], [-5.799, -3.367, -8.254], [-3.818, -6.682, -8.223], [1.861, -9.971, -7.954], [-1.886, -5.505, -7.64], [-0.125, -8.827, -7.487], [-3.869, -2.238, -7.5], [-5.736, -5.564, -7.469], [-0.001, -2.241, -7.41], [-3.874, -8.855, -7.386], [0.0, -2.221, -5.104], [0.0, -8.883, -5.104], [-3.846, -2.221, -5.104], [-3.846, -8.883, -5.104], [-5.77, -5.552, -5.104], [-1.923, -5.552, -5.104], [-5.77, -1.11, -4.318], [-5.77, -7.773, -4.318], [-1.923, -1.11, -4.318], [-1.923, -7.773, -4.318], [-3.846, -4.442, -4.318], [0.0, -4.442, -4.318], [-5.77, -1.11, -1.963], [-5.77, -7.773, -1.963], [-1.923, -1.11, -1.963], [-1.923, -7.773, -1.963], [-3.846, -4.442, -1.963], [0.0, -4.442, -1.963], [-3.846, 0.0, -1.178], [-3.846, -6.662, -1.178], [0.0, 0.0, -1.178], [0.0, -6.662, -1.178], [-1.923, -3.331, -1.178], [-5.77, -3.331, -1.178], [-3.846, 0.0, 1.178], [-3.846, -6.662, 1.178], [0.0, 0.0, 1.178], [0.0, -6.662, 1.178], [-1.923, -3.331, 1.178], [-5.77, -3.331, 1.178], [0.0, -8.883, 1.963], [-1.923, -5.552, 1.963], [-3.846, -8.883, 1.963], [-5.77, -5.552, 1.963], [0.0, -2.221, 1.963], [-3.846, -2.221, 1.963], [0.0, -8.883, 4.318], [-1.923, -5.552, 4.318], [-3.846, -8.883, 4.318], [-5.77, -5.552, 4.318], [0.0, -2.221, 4.318], [-3.846, -2.221, 4.318], [-5.77, -7.773, 5.104], [0.0, -4.442, 5.104], [-1.923, -7.773, 5.104], [-3.846, -4.442, 5.104], [-5.77, -1.11, 5.104], [-1.923, -1.11, 5.104], [-5.799, -1.057, 7.428], [0.028, -4.451, 7.435], [-1.93, -1.138, 7.444], [-5.763, -7.715, 7.477], [-2.012, -7.794, 7.507], [-3.789, -4.535, 7.522], [-5.714, -3.3, 8.095], [-0.064, -6.672, 8.172], [1.852, -9.931, 8.22], [-1.854, -3.356, 8.25], [-3.837, -0.059, 8.268], [-3.89, -6.724, 8.581], [-5.386, -2.444, 10.208], [-0.39, -6.688, 10.481], [1.35, -9.588, 10.509], [-1.45, -3.534, 10.581], [-3.703, -0.68, 10.595], [-3.978, -7.058, 10.984], [-2.098, -7.489, 11.282], [-4.643, -4.97, 11.315], [-0.605, -8.862, 11.361], [-3.437, -2.893, 11.388], [0.292, -4.797, 11.434], [-6.662, -0.953, 11.422], [-4.886, -8.802, 11.717], [-1.522, -1.355, 11.756], [0.052, -2.739, 11.792], [-2.186, -5.442, 11.756], [1.319, -7.383, 11.838], [-2.95, -9.206, 11.923], [-5.728, -3.235, 12.186], [-3.737, -5.974, 13.033], [-3.024, -1.942, 13.12], [-0.236, -7.941, 13.116], [-4.458, -9.942, 13.137], [0.466, -3.952, 13.253], [-1.486, -3.398, 13.31], [1.278, -9.42, 13.379], [-5.674, -5.43, 13.418], [-2.177, -7.383, 13.425], [-4.903, -1.35, 13.547], [-4.575, -7.809, 13.565], [-7.329, -1.818, 13.758], [-1.1, -9.806, 13.708], [-3.837, -3.822, 13.754], [-0.366, -5.795, 13.775], [-2.298, -5.262, 13.901], [-1.542, -1.255, 13.934], [1.203, -7.251, 13.95], [-3.008, -9.252, 14.006], [-5.737, -3.265, 14.157], [-4.563, -9.844, 15.162], [-0.313, -7.881, 15.156], [-3.794, -5.918, 15.119], [0.423, -3.889, 15.249], [-3.028, -1.884, 15.172], [-4.411, -0.285, 15.472], [-5.952, -8.279, 15.451], [-1.722, -6.277, 15.421], [-5.157, -4.296, 15.509], [-0.975, -2.276, 15.458], [-5.493, -2.139, 15.801], [-1.232, -0.174, 15.698], [-2.77, -8.157, 15.713], [-6.232, -6.183, 15.718], [-2.019, -4.17, 15.679], [-5.561, -9.391, 16.892], [-1.319, -7.387, 16.883], [-4.78, -5.408, 16.892], [-0.588, -3.381, 16.917], [-4.015, -1.394, 16.922], [0.252, -1.529, 17.223], [-1.264, -9.533, 17.176], [-4.726, -7.544, 17.18], [-0.498, -5.53, 17.171], [-3.959, -3.546, 17.192], [-5.548, 0.04, 17.479], [0.605, -7.953, 17.47], [-2.855, -5.961, 17.444], [-6.325, -3.954, 17.534], [-2.1, -1.952, 17.481], [-5.502, -2.1, 17.814], [-1.269, -0.098, 17.762], [-2.799, -8.099, 17.762], [-6.261, -6.101, 17.772], [-2.045, -4.107, 17.764], [-5.585, -9.326, 18.944], [-1.349, -7.319, 18.931], [-4.8, -5.341, 18.948], [-0.602, -3.322, 18.96], [-4.045, -1.33, 18.963], [-0.882, -1.204, 19.22], [-2.415, -9.198, 19.209], [-5.882, -7.207, 19.211], [-1.658, -5.205, 19.205], [-5.119, -3.213, 19.234], [-6.501, -1.598, 19.527], [-0.339, -9.597, 19.496], [-3.799, -7.608, 19.492], [0.433, -5.588, 19.496], [-3.037, -3.599, 19.507], [-5.326, -8.229, 20.658], [-1.09, -6.224, 20.65], [-4.56, -4.235, 20.673], [-0.331, -2.233, 20.682], [-3.79, -0.229, 20.663], [-3.78, -9.658, 20.974], [0.456, -7.657, 20.947], [-3.006, -5.668, 20.934], [-6.474, -3.665, 20.978], [-2.243, -1.663, 20.966], [-0.396, -0.106, 21.254], [-1.929, -8.098, 21.232], [-5.393, -6.095, 21.26], [-1.168, -4.094, 21.266], [-4.629, -2.103, 21.263], [-6.546, -1.536, 21.568], [-0.388, -9.531, 21.541], [-3.848, -7.538, 21.532], [0.383, -5.526, 21.547], [-3.088, -3.536, 21.553], [-5.367, -8.161, 22.715], [-1.14, -6.169, 22.695], [-4.612, -4.159, 22.735], [-0.376, -2.162, 22.743], [-3.844, -0.157, 22.707], [-3.302, -8.574, 22.978], [0.937, -6.562, 22.982], [-2.525, -4.563, 22.969], [-5.994, -2.568, 23.0], [-1.765, -0.57, 22.987], [-6.294, -0.44, 23.279], [-0.12, -8.436, 23.244], [-3.591, -6.434, 23.226], [0.619, -4.429, 23.283], [-2.825, -2.438, 23.268]]}, "structure_relaxed_in_r2scan": {"lattice_angstrom": [[-7.693, 0.0, 0.0], [1.923, -9.993, 0.0], [-4.512, 3.615, 38.582]], "species": ["B", "B", "B", "B", "B", "Ni", "Ni", "Ni", "Ni", "Ni", "Ni", "Ni", "Ni", "Ni", "Ni", "B", "B", "B", "B", "B", "Ni", "B", "B", "Ni", "Ni", "B", "B", "Ni", "Ni", "B", "Ni", "Ni", "Ni", "Ni", "Ni", "Si", "Si", "Si", "Si", "Si", "Si", "Ni", "Ni", "Si", "Si", "Si", "Si", "Si", "Si", "Si", "Si", "Si", "Si", "Si", "Si", "Si", "Si", "Si", "Si", "Si", "Si", "Si", "Si", "Si", "Si", "Si", "Si", "Si", "Si", "Si", "Si", "Si", "Si", "Si", "Si", "Si", "Si", "Si", "Si", "Si", "Si", "Si", "Si", "Si", "Si", "Si", "Si", "Si", "Si", "Si", "Si", "Si", "Si", "Si", "Si", "Si", "Si", "Si", "Si", "Si", "Si", "Si", "Si", "Si", "Si", "Si", "Si", "Si", "Si", "Si", "Si", "Si", "Si", "Si", "Si", "Si", "Si", "Si", "Si", "Si", "Ni", "B", "Si", "Ni", "Ni", "Ni", "Ni", "B", "Ni", "B", "Ni", "Ni", "Ni", "Ni", "B", "B", "B", "B", "B", "Ni", "Ni", "Ni", "Ni", "Ni", "Ni", "Ni", "Ni", "Ni", "Ni", "B", "B", "B", "B", "B", "Ni", "Ni", "Ni", "Ni", "Ni", "B", "B", "B", "B", "B", "Ni", "Ni", "Ni", "Ni", "Ni", "B", "B", "B", "B", "B", "Ni", "Ni", "Ni", "Ni", "Ni", "Ni", "Ni", "Ni", "Ni", "Ni", "B", "B", "B", "B", "B", "Ni", "Ni", "Ni", "Ni", "Ni", "B", "B", "B", "B", "B", "Ni", "Ni", "Ni", "Ni", "Ni", "B", "B", "B", "B", "B", "Ni", "Ni", "Ni", "Ni", "Ni", "Ni", "Ni", "Ni", "Ni", "Ni", "B", "B", "B", "B", "B", "Ni", "Ni", "Ni", "Ni", "Ni", "B", "B", "B", "B", "B", "Ni", "Ni", "Ni", "Ni", "Ni"], "cartesian_positions_angstrom": [[-5.332, -9.265, -14.175], [-3.792, -1.289, -14.153], [-4.573, -5.283, -14.117], [-0.341, -3.305, -14.13], [-1.126, -7.278, -14.113], [-7.176, -1.456, -13.906], [-0.298, -5.445, -13.846], [-1.026, -9.439, -13.884], [-3.73, -3.434, -13.847], [-4.51, -7.433, -13.791], [-6.103, -3.846, -13.601], [-3.389, -9.859, -13.563], [-1.854, -1.866, -13.532], [0.787, -7.796, -13.512], [-2.671, -5.834, -13.458], [-1.024, 0.032, -13.339], [-6.052, -5.946, -13.269], [-1.782, -3.992, -13.253], [-5.251, -1.976, -13.298], [-2.571, -7.979, -13.26], [-5.405, -9.182, -12.061], [-0.47, -1.171, -12.087], [-2.004, -9.136, -12.025], [-4.675, -5.139, -11.977], [-3.784, -1.304, -11.992], [-4.771, -3.086, -11.964], [-1.293, -5.128, -11.898], [-1.18, -7.217, -11.932], [-0.35, -3.253, -11.943], [-5.504, -7.08, -11.951], [0.643, -5.607, -11.494], [-2.809, -3.706, -11.501], [-0.074, -9.679, -11.515], [-6.232, -1.561, -11.469], [-3.537, -7.868, -11.447], [0.671, -7.774, -10.627], [-1.946, -1.877, -10.61], [-2.961, -5.899, -10.61], [-6.148, -3.754, -10.547], [-2.972, -9.976, -10.46], [-0.04, -0.318, -10.194], [-5.192, -6.506, -9.978], [-1.1, -4.904, -9.82], [0.166, -6.662, -8.491], [-1.886, -3.135, -8.463], [-3.974, 0.001, -8.267], [-5.782, -3.347, -8.258], [-3.8, -6.678, -8.232], [1.863, -9.958, -7.954], [-1.866, -5.512, -7.647], [-0.122, -8.81, -7.473], [-3.856, -2.227, -7.493], [-5.727, -5.546, -7.466], [0.011, -2.232, -7.41], [-3.864, -8.85, -7.387], [0.0, -2.221, -5.104], [0.0, -8.883, -5.104], [-3.846, -2.221, -5.104], [-3.846, -8.883, -5.104], [-5.77, -5.552, -5.104], [-1.923, -5.552, -5.104], [-5.77, -1.11, -4.318], [-5.77, -7.773, -4.318], [-1.923, -1.11, -4.318], [-1.923, -7.773, -4.318], [-3.846, -4.442, -4.318], [0.0, -4.442, -4.318], [-5.77, -1.11, -1.963], [-5.77, -7.773, -1.963], [-1.923, -1.11, -1.963], [-1.923, -7.773, -1.963], [-3.846, -4.442, -1.963], [0.0, -4.442, -1.963], [-3.846, 0.0, -1.178], [-3.846, -6.662, -1.178], [0.0, 0.0, -1.178], [0.0, -6.662, -1.178], [-1.923, -3.331, -1.178], [-5.77, -3.331, -1.178], [-3.846, 0.0, 1.178], [-3.846, -6.662, 1.178], [0.0, 0.0, 1.178], [0.0, -6.662, 1.178], [-1.923, -3.331, 1.178], [-5.77, -3.331, 1.178], [0.0, -8.883, 1.963], [-1.923, -5.552, 1.963], [-3.846, -8.883, 1.963], [-5.77, -5.552, 1.963], [0.0, -2.221, 1.963], [-3.846, -2.221, 1.963], [0.0, -8.883, 4.318], [-1.923, -5.552, 4.318], [-3.846, -8.883, 4.318], [-5.77, -5.552, 4.318], [0.0, -2.221, 4.318], [-3.846, -2.221, 4.318], [-5.77, -7.773, 5.104], [0.0, -4.442, 5.104], [-1.923, -7.773, 5.104], [-3.846, -4.442, 5.104], [-5.77, -1.11, 5.104], [-1.923, -1.11, 5.104], [-5.786, -1.064, 7.425], [0.028, -4.455, 7.439], [-1.924, -1.134, 7.446], [-5.749, -7.724, 7.48], [-2.003, -7.796, 7.507], [-3.781, -4.544, 7.519], [-5.707, -3.314, 8.087], [-0.049, -6.68, 8.174], [1.868, -9.941, 8.211], [-1.858, -3.353, 8.24], [-3.832, -0.056, 8.271], [-3.872, -6.731, 8.576], [-5.353, -2.451, 10.189], [-0.395, -6.691, 10.481], [1.351, -9.594, 10.486], [-1.453, -3.508, 10.57], [-3.682, -0.7, 10.602], [-3.987, -7.073, 10.951], [-2.107, -7.466, 11.291], [-4.673, -4.987, 11.33], [-0.602, -8.856, 11.339], [-3.44, -2.916, 11.402], [0.3, -4.798, 11.435], [-6.656, -0.968, 11.434], [-4.903, -8.832, 11.717], [-1.536, -1.348, 11.752], [0.028, -2.734, 11.817], [-2.189, -5.422, 11.766], [1.322, -7.368, 11.85], [-2.95, -9.194, 11.924], [-5.739, -3.219, 12.186], [-3.744, -5.978, 13.035], [-3.041, -1.924, 13.108], [-0.256, -7.937, 13.098], [-4.48, -9.943, 13.131], [0.441, -3.935, 13.249], [-1.505, -3.375, 13.315], [1.261, -9.393, 13.414], [-5.69, -5.391, 13.445], [-2.183, -7.369, 13.427], [-4.922, -1.33, 13.543], [-4.579, -7.808, 13.54], [-7.341, -1.822, 13.778], [-1.12, -9.826, 13.671], [-3.843, -3.827, 13.739], [-0.378, -5.795, 13.778], [-2.308, -5.259, 13.887], [-1.555, -1.249, 13.941], [1.192, -7.233, 13.942], [-3.013, -9.235, 14.003], [-5.74, -3.248, 14.151], [-4.585, -9.828, 15.154], [-0.334, -7.894, 15.137], [-3.811, -5.92, 15.113], [0.418, -3.912, 15.244], [-3.055, -1.896, 15.158], [-4.44, -0.287, 15.476], [-5.998, -8.3, 15.457], [-1.74, -6.292, 15.42], [-5.189, -4.307, 15.512], [-1.003, -2.293, 15.453], [-5.51, -2.134, 15.789], [-1.252, -0.194, 15.711], [-2.781, -8.16, 15.718], [-6.247, -6.205, 15.72], [-2.023, -4.186, 15.677], [-5.558, -9.402, 16.896], [-1.308, -7.393, 16.881], [-4.772, -5.418, 16.888], [-0.576, -3.387, 16.916], [-4.009, -1.394, 16.913], [0.249, -1.524, 17.243], [-1.271, -9.524, 17.197], [-4.734, -7.539, 17.202], [-0.501, -5.52, 17.185], [-3.968, -3.534, 17.193], [-5.543, 0.033, 17.458], [0.612, -7.964, 17.449], [-2.843, -5.973, 17.426], [-6.313, -3.965, 17.52], [-2.091, -1.966, 17.456], [-5.502, -2.094, 17.812], [-1.268, -0.096, 17.769], [-2.798, -8.092, 17.768], [-6.26, -6.098, 17.775], [-2.05, -4.101, 17.761], [-5.559, -9.317, 18.941], [-1.32, -7.31, 18.927], [-4.772, -5.331, 18.941], [-0.575, -3.316, 18.951], [-4.015, -1.322, 18.95], [-0.857, -1.191, 19.227], [-2.383, -9.184, 19.209], [-5.851, -7.189, 19.219], [-1.629, -5.192, 19.204], [-5.086, -3.196, 19.23], [-6.481, -1.582, 19.53], [-0.316, -9.587, 19.507], [-3.777, -7.598, 19.504], [0.454, -5.573, 19.504], [-3.012, -3.585, 19.509], [-5.323, -8.237, 20.66], [-1.085, -6.231, 20.653], [-4.554, -4.238, 20.668], [-0.327, -2.239, 20.684], [-3.788, -0.237, 20.663], [-3.775, -9.643, 20.992], [0.462, -7.64, 20.955], [-3.0, -5.652, 20.942], [-6.469, -3.65, 20.987], [-2.238, -1.651, 20.98], [-0.393, -0.114, 21.252], [-1.922, -8.107, 21.221], [-5.385, -6.105, 21.251], [-1.162, -4.106, 21.251], [-4.625, -2.116, 21.237], [-6.538, -1.528, 21.564], [-0.387, -9.525, 21.542], [-3.841, -7.529, 21.532], [0.393, -5.515, 21.55], [-3.085, -3.529, 21.555], [-5.377, -8.171, 22.714], [-1.147, -6.17, 22.699], [-4.631, -4.159, 22.731], [-0.386, -2.164, 22.746], [-3.858, -0.17, 22.704], [-3.323, -8.587, 22.979], [0.919, -6.572, 22.977], [-2.547, -4.577, 22.963], [-6.008, -2.573, 22.997], [-1.786, -0.584, 22.989], [-6.316, -0.448, 23.279], [-0.136, -8.447, 23.239], [-3.601, -6.448, 23.229], [0.599, -4.424, 23.277], [-2.84, -2.454, 23.279]]}}, {"contact_face": "(001)", "contact_strains_percent": [0.0, -4.3], "area_angstrom2": 102.5, "formula": "B84Ni128Si113", "electron_barrier_eV": 0.57, "hole_barrier_eV": 0.55, "interface_energy_J_per_m2": 0.59, "depth_of_the_deepest_atom_whose_bonding_differs_from_the_bulks_angstrom": 3.9, "k_mesh": [4, 2, 1], "largest_force_eV_per_angstrom": 0.052, "relaxation_settled": true, "thickest_mixed_layer_angstrom": 0.8, "contact_atoms": 212, "contact_atoms_over_3.6_angstrom_from_the_semiconductors": 144, "structure_from_the_learned_potential": {"lattice_angstrom": [[7.693, 0.0, 0.0], [0.0, 13.324, 0.0], [0.305, -0.085, 38.961]], "species": ["Ni", "Ni", "Ni", "Ni", "Ni", "Ni", "Ni", "B", "B", "B", "B", "B", "B", "B", "Ni", "Ni", "Ni", "Ni", "Ni", "Ni", "Ni", "B", "B", "B", "B", "B", "B", "Ni", "Ni", "B", "Ni", "Ni", "Ni", "Ni", "Ni", "Ni", "Ni", "Ni", "Ni", "Ni", "Ni", "Ni", "Si", "Si", "Si", "Si", "Si", "Si", "Si", "Si", "Si", "Ni", "Si", "Si", "Si", "Si", "Si", "Si", "Si", "Si", "Si", "Si", "Si", "Si", "Si", "Si", "Si", "Si", "Si", "Si", "Si", "Si", "Si", "Si", "Si", "Si", "Si", "Si", "Si", "Si", "Si", "Si", "Si", "Si", "Si", "Si", "Si", "Si", "Si", "Si", "Si", "Si", "Si", "Si", "Si", "Si", "Si", "Si", "Si", "Si", "Si", "Si", "Si", "Si", "Si", "Si", "Si", "Si", "Si", "Si", "Si", "Si", "Si", "Si", "Si", "Si", "Si", "Si", "Si", "Si", "Si", "Si", "Si", "Si", "Si", "Si", "Si", "Si", "Si", "Si", "Si", "Si", "Si", "Si", "Si", "Si", "Si", "Si", "Si", "Si", "Si", "Si", "Si", "Si", "Si", "Si", "Si", "Si", "Ni", "Si", "Si", "Si", "Si", "Si", "Si", "Si", "Si", "Ni", "Ni", "Ni", "Ni", "Ni", "Ni", "Ni", "Ni", "Ni", "Ni", "Ni", "Ni", "Ni", "Ni", "B", "B", "B", "B", "B", "B", "B", "Ni", "Ni", "Ni", "Ni", "Ni", "Ni", "Ni", "B", "B", "B", "B", "B", "B", "B", "Ni", "Ni", "Ni", "Ni", "Ni", "Ni", "Ni", "B", "B", "B", "B", "B", "B", "B", "Ni", "Ni", "Ni", "Ni", "Ni", "Ni", "Ni", "Ni", "Ni", "Ni", "Ni", "Ni", "Ni", "Ni", "B", "B", "B", "B", "B", "B", "B", "Ni", "Ni", "Ni", "Ni", "Ni", "Ni", "Ni", "B", "B", "B", "B", "B", "B", "B", "Ni", "Ni", "Ni", "Ni", "Ni", "Ni", "Ni", "B", "B", "B", "B", "B", "B", "B", "Ni", "Ni", "Ni", "Ni", "Ni", "Ni", "Ni", "Ni", "Ni", "Ni", "Ni", "Ni", "Ni", "Ni", "B", "B", "B", "B", "B", "B", "B", "Ni", "Ni", "Ni", "Ni", "Ni", "Ni", "Ni", "B", "B", "B", "B", "B", "B", "B", "Ni", "Ni", "Ni", "Ni", "Ni", "Ni", "Ni", "B", "B", "B", "B", "B", "B", "B", "Ni", "Ni", "Ni", "Ni", "Ni", "Ni", "Ni", "Ni", "Ni", "Ni", "Ni", "Ni", "Ni", "Ni", "B", "B", "B", "B", "B", "B", "B"], "cartesian_positions_angstrom": [[1.729, 2.511, -14.093], [2.832, 12.055, -14.09], [7.279, 10.173, -14.047], [3.971, 8.242, -14.023], [5.053, 4.442, -14.035], [6.143, 0.647, -14.038], [0.681, 6.394, -13.984], [3.07, 3.986, -13.746], [4.181, 0.185, -13.735], [5.295, 9.707, -13.628], [7.498, 2.073, -13.668], [6.42, 5.889, -13.605], [0.904, 11.608, -13.612], [2.023, 7.803, -13.569], [6.42, 7.911, -13.395], [5.297, 11.708, -13.39], [7.592, 4.118, -13.38], [4.113, 2.163, -13.393], [2.085, 9.846, -13.379], [0.95, 0.286, -13.358], [3.074, 5.968, -13.299], [3.73, 12.45, -12.379], [2.575, 2.942, -12.37], [4.894, 8.58, -12.186], [5.972, 4.736, -12.245], [7.084, 0.891, -12.219], [0.554, 10.456, -12.171], [6.091, 2.669, -12.186], [5.066, 6.539, -11.916], [1.615, 6.643, -12.057], [7.21, 12.176, -11.93], [0.66, 8.455, -11.988], [6.366, 9.856, -11.792], [3.07, 8.062, -11.713], [4.089, 4.193, -11.736], [3.968, 10.417, -11.77], [5.215, 0.372, -11.713], [0.777, 2.301, -11.701], [1.95, 11.873, -11.664], [7.42, 6.031, -11.666], [2.798, 0.934, -11.636], [1.684, 4.662, -11.556], [6.564, 7.846, -10.712], [3.331, 6.049, -10.619], [7.233, 3.952, -10.694], [0.738, 0.243, -10.648], [2.042, 9.769, -10.657], [4.692, 2.234, -10.503], [5.645, 11.406, -10.442], [3.656, 12.645, -10.271], [2.47, 2.984, -10.26], [1.376, 7.151, -10.021], [5.674, 7.864, -7.592], [5.818, 3.296, -8.457], [3.716, 6.634, -8.322], [5.772, 10.182, -8.333], [0.11, 0.045, -8.334], [7.581, 6.707, -8.363], [1.908, 9.975, -8.29], [3.836, 13.3, -8.055], [1.984, 3.368, -8.047], [5.844, 1.111, -7.509], [1.826, 7.768, -7.496], [3.952, 4.461, -7.45], [0.037, 11.154, -7.481], [7.668, 4.48, -7.499], [3.816, 11.069, -7.4], [1.938, 1.138, -7.384], [5.77, 7.773, -5.104], [1.923, 7.773, -5.104], [0.0, 11.104, -5.104], [5.77, 1.11, -5.104], [3.846, 11.104, -5.104], [1.923, 1.11, -5.104], [0.0, 4.442, -5.104], [3.846, 4.442, -5.104], [0.0, 8.883, -4.318], [3.846, 8.883, -4.318], [1.923, 12.214, -4.318], [0.0, 2.221, -4.318], [5.77, 12.214, -4.318], [3.846, 2.221, -4.318], [1.923, 5.552, -4.318], [5.77, 5.552, -4.318], [0.0, 8.883, -1.963], [3.846, 8.883, -1.963], [1.923, 12.214, -1.963], [0.0, 2.221, -1.963], [5.77, 12.214, -1.963], [3.846, 2.221, -1.963], [1.923, 5.552, -1.963], [5.77, 5.552, -1.963], [1.923, 9.993, -1.178], [5.77, 9.993, -1.178], [3.846, 13.324, -1.178], [1.923, 3.331, -1.178], [0.0, 0.0, -1.178], [5.77, 3.331, -1.178], [3.846, 6.662, -1.178], [0.0, 6.662, -1.178], [1.923, 9.993, 1.178], [5.77, 9.993, 1.178], [3.846, 13.324, 1.178], [1.923, 3.331, 1.178], [7.693, 13.324, 1.178], [5.77, 3.331, 1.178], [3.846, 6.662, 1.178], [7.693, 6.662, 1.178], [3.846, 11.104, 1.963], [0.0, 11.104, 1.963], [5.77, 1.11, 1.963], [3.846, 4.442, 1.963], [1.923, 1.11, 1.963], [0.0, 4.442, 1.963], [5.77, 7.773, 1.963], [1.923, 7.773, 1.963], [3.846, 11.104, 4.318], [7.693, 11.104, 4.318], [5.77, 1.11, 4.318], [3.846, 4.442, 4.318], [1.923, 1.11, 4.318], [7.693, 4.442, 4.318], [5.77, 7.773, 4.318], [1.923, 7.773, 4.318], [5.77, 12.214, 5.104], [1.923, 12.214, 5.104], [0.0, 2.221, 5.104], [5.77, 5.552, 5.104], [3.846, 2.221, 5.104], [1.923, 5.552, 5.104], [0.0, 8.883, 5.104], [3.846, 8.883, 5.104], [1.951, 12.102, 7.367], [7.622, 2.212, 7.434], [5.866, 12.283, 7.434], [3.639, 2.253, 7.48], [1.844, 5.624, 7.491], [0.024, 8.887, 7.488], [5.762, 5.416, 7.536], [3.995, 8.818, 7.562], [3.834, 13.288, 7.977], [0.162, 0.026, 8.204], [2.02, 9.917, 8.254], [3.862, 6.534, 8.313], [5.637, 3.107, 8.341], [1.687, 3.45, 8.345], [7.588, 6.711, 8.364], [5.895, 10.138, 8.348], [0.056, 9.993, 9.774], [3.373, 12.825, 10.175], [1.136, 0.262, 10.369], [5.09, 2.2, 10.557], [2.604, 9.664, 10.569], [7.243, 7.729, 10.579], [6.18, 11.549, 10.6], [0.787, 3.879, 10.598], [3.867, 5.925, 10.616], [3.087, 1.484, 11.531], [1.749, 11.56, 11.534], [5.114, 0.066, 11.547], [7.34, 5.697, 11.58], [4.15, 11.064, 11.536], [6.165, 9.505, 11.607], [4.005, 3.852, 11.622], [2.892, 7.666, 11.644], [0.702, 1.94, 11.741], [5.319, 7.239, 11.779], [6.447, 3.466, 11.846], [2.03, 5.325, 11.838], [0.892, 9.111, 11.908], [7.452, 12.947, 11.981], [5.447, 5.228, 12.007], [4.314, 9.039, 11.995], [7.61, 10.893, 12.073], [6.515, 1.438, 12.079], [1.035, 7.08, 12.084], [2.188, 3.258, 12.126], [3.28, 12.838, 12.253], [4.967, 2.051, 13.235], [2.85, 9.722, 13.227], [6.022, 11.516, 13.247], [1.738, 0.185, 13.288], [3.938, 5.874, 13.271], [0.643, 3.946, 13.318], [7.191, 7.707, 13.294], [5.031, 4.062, 13.468], [3.915, 7.884, 13.476], [0.64, 5.946, 13.511], [7.209, 9.748, 13.504], [6.112, 0.252, 13.519], [2.823, 11.702, 13.566], [1.743, 2.17, 13.582], [0.86, 11.214, 13.89], [6.371, 5.466, 13.916], [5.26, 9.273, 13.905], [1.965, 7.414, 13.924], [3.083, 3.618, 13.946], [7.448, 1.687, 13.964], [4.189, 13.142, 13.97], [2.45, 10.593, 15.02], [5.77, 12.473, 15.034], [4.672, 2.971, 15.028], [3.559, 6.783, 15.03], [1.356, 1.078, 15.065], [0.265, 4.882, 15.055], [6.855, 8.673, 15.034], [1.04, 9.222, 15.512], [4.34, 11.114, 15.495], [3.241, 1.61, 15.515], [2.147, 5.416, 15.522], [7.638, 13.017, 15.519], [6.544, 3.505, 15.529], [5.442, 7.304, 15.508], [3.455, 8.803, 15.521], [6.754, 10.699, 15.526], [5.651, 1.185, 15.553], [4.562, 4.994, 15.552], [2.356, 12.611, 15.57], [1.268, 3.096, 15.6], [0.167, 6.897, 15.57], [2.041, 7.445, 16.015], [5.326, 9.336, 16.004], [4.234, 13.144, 16.037], [3.146, 3.638, 16.028], [0.931, 11.24, 16.006], [7.524, 1.723, 16.037], [6.432, 5.533, 16.018], [2.519, 10.622, 17.125], [5.817, 12.519, 17.136], [4.72, 3.012, 17.14], [3.62, 6.826, 17.134], [1.417, 1.104, 17.152], [0.32, 4.924, 17.152], [6.911, 8.729, 17.132], [0.546, 10.173, 17.51], [3.834, 12.078, 17.516], [2.737, 2.566, 17.51], [1.645, 6.372, 17.514], [7.129, 0.658, 17.524], [6.036, 4.468, 17.519], [4.942, 8.272, 17.514], [1.675, 8.378, 17.801], [4.967, 10.277, 17.792], [3.873, 0.769, 17.8], [2.776, 4.576, 17.808], [0.574, 12.179, 17.797], [7.17, 2.672, 17.81], [6.071, 6.477, 17.802], [3.45, 10.954, 18.94], [6.749, 12.858, 18.948], [5.65, 3.348, 18.952], [4.552, 7.151, 18.948], [2.353, 1.444, 18.948], [1.256, 5.25, 18.957], [0.155, 9.051, 18.945], [3.574, 8.928, 19.384], [6.868, 10.83, 19.376], [5.772, 1.315, 19.375], [4.674, 5.125, 19.387], [2.473, 12.735, 19.373], [1.376, 3.222, 19.386], [0.279, 7.026, 19.387], [1.568, 10.447, 19.455], [4.864, 12.35, 19.46], [3.767, 2.838, 19.462], [2.67, 6.644, 19.466], [0.469, 0.931, 19.47], [7.066, 4.742, 19.475], [5.966, 8.546, 19.459], [1.69, 8.423, 19.902], [4.985, 10.322, 19.895], [3.886, 0.806, 19.892], [2.788, 4.618, 19.907], [0.587, 12.225, 19.894], [7.18, 2.712, 19.901], [6.087, 6.522, 19.903], [3.461, 10.998, 21.039], [6.759, 12.908, 21.043], [5.659, 3.398, 21.049], [4.568, 7.205, 21.048], [2.366, 1.489, 21.038], [1.274, 5.303, 21.063], [0.169, 9.102, 21.046], [4.592, 9.207, 21.341], [0.198, 11.11, 21.333], [6.796, 1.594, 21.332], [5.693, 5.405, 21.334], [3.495, 13.012, 21.323], [2.407, 3.501, 21.337], [1.295, 7.307, 21.339], [2.623, 8.749, 21.718], [5.918, 10.656, 21.705], [4.819, 1.146, 21.695], [3.716, 4.969, 21.719], [1.515, 12.57, 21.7], [0.42, 3.061, 21.706], [7.024, 6.847, 21.718], [3.093, 11.942, 22.803], [6.39, 0.526, 22.824], [5.298, 4.341, 22.832], [4.199, 8.132, 22.842], [1.992, 2.432, 22.804], [0.91, 6.238, 22.857], [7.495, 10.04, 22.83], [1.678, 10.582, 23.283], [4.972, 12.478, 23.265], [3.872, 2.97, 23.257], [2.782, 6.779, 23.342], [0.57, 1.062, 23.289], [7.176, 4.873, 23.314], [6.074, 8.676, 23.293], [4.094, 10.16, 23.336], [7.381, 12.071, 23.33], [6.286, 2.555, 23.329], [5.2, 6.36, 23.335], [2.989, 0.645, 23.317], [1.896, 4.468, 23.366], [0.799, 8.262, 23.332], [2.675, 8.799, 23.83], [5.974, 10.693, 23.811], [4.864, 1.188, 23.789], [3.777, 5.012, 23.825], [1.552, 12.614, 23.805], [0.463, 3.098, 23.795], [7.081, 6.887, 23.826]]}, "structure_relaxed_in_r2scan": {"lattice_angstrom": [[7.693, 0.0, 0.0], [0.0, 13.324, 0.0], [0.303, -0.088, 38.98]], "species": ["Ni", "Ni", "Ni", "Ni", "Ni", "Ni", "Ni", "B", "B", "B", "B", "B", "B", "B", "Ni", "Ni", "Ni", "Ni", "Ni", "Ni", "Ni", "B", "B", "B", "B", "B", "B", "Ni", "Ni", "B", "Ni", "Ni", "Ni", "Ni", "Ni", "Ni", "Ni", "Ni", "Ni", "Ni", "Ni", "Ni", "Si", "Si", "Si", "Si", "Si", "Si", "Si", "Si", "Si", "Ni", "Si", "Si", "Si", "Si", "Si", "Si", "Si", "Si", "Si", "Si", "Si", "Si", "Si", "Si", "Si", "Si", "Si", "Si", "Si", "Si", "Si", "Si", "Si", "Si", "Si", "Si", "Si", "Si", "Si", "Si", "Si", "Si", "Si", "Si", "Si", "Si", "Si", "Si", "Si", "Si", "Si", "Si", "Si", "Si", "Si", "Si", "Si", "Si", "Si", "Si", "Si", "Si", "Si", "Si", "Si", "Si", "Si", "Si", "Si", "Si", "Si", "Si", "Si", "Si", "Si", "Si", "Si", "Si", "Si", "Si", "Si", "Si", "Si", "Si", "Si", "Si", "Si", "Si", "Si", "Si", "Si", "Si", "Si", "Si", "Si", "Si", "Si", "Si", "Si", "Si", "Si", "Si", "Si", "Si", "Si", "Si", "Ni", "Si", "Si", "Si", "Si", "Si", "Si", "Si", "Si", "Ni", "Ni", "Ni", "Ni", "Ni", "Ni", "Ni", "Ni", "Ni", "Ni", "Ni", "Ni", "Ni", "Ni", "B", "B", "B", "B", "B", "B", "B", "Ni", "Ni", "Ni", "Ni", "Ni", "Ni", "Ni", "B", "B", "B", "B", "B", "B", "B", "Ni", "Ni", "Ni", "Ni", "Ni", "Ni", "Ni", "B", "B", "B", "B", "B", "B", "B", "Ni", "Ni", "Ni", "Ni", "Ni", "Ni", "Ni", "Ni", "Ni", "Ni", "Ni", "Ni", "Ni", "Ni", "B", "B", "B", "B", "B", "B", "B", "Ni", "Ni", "Ni", "Ni", "Ni", "Ni", "Ni", "B", "B", "B", "B", "B", "B", "B", "Ni", "Ni", "Ni", "Ni", "Ni", "Ni", "Ni", "B", "B", "B", "B", "B", "B", "B", "Ni", "Ni", "Ni", "Ni", "Ni", "Ni", "Ni", "Ni", "Ni", "Ni", "Ni", "Ni", "Ni", "Ni", "B", "B", "B", "B", "B", "B", "B", "Ni", "Ni", "Ni", "Ni", "Ni", "Ni", "Ni", "B", "B", "B", "B", "B", "B", "B", "Ni", "Ni", "Ni", "Ni", "Ni", "Ni", "Ni", "B", "B", "B", "B", "B", "B", "B", "Ni", "Ni", "Ni", "Ni", "Ni", "Ni", "Ni", "Ni", "Ni", "Ni", "Ni", "Ni", "Ni", "Ni", "B", "B", "B", "B", "B", "B", "B"], "cartesian_positions_angstrom": [[1.72, 2.514, -14.109], [2.838, 12.075, -14.097], [7.282, 10.18, -14.052], [3.969, 8.252, -14.036], [5.047, 4.447, -14.054], [6.141, 0.659, -14.048], [0.673, 6.399, -14.015], [3.072, 3.985, -13.766], [4.196, 0.18, -13.742], [5.302, 9.693, -13.636], [7.503, 2.065, -13.686], [6.411, 5.879, -13.64], [0.908, 11.607, -13.622], [2.019, 7.805, -13.6], [6.4, 7.901, -13.401], [5.287, 11.708, -13.381], [7.59, 4.116, -13.412], [4.087, 2.155, -13.399], [2.103, 9.862, -13.395], [0.96, 0.291, -13.361], [3.075, 5.978, -13.322], [3.705, 12.472, -12.365], [2.534, 2.964, -12.379], [4.88, 8.581, -12.148], [5.941, 4.74, -12.253], [7.082, 0.901, -12.21], [0.561, 10.472, -12.169], [6.086, 2.676, -12.246], [5.044, 6.55, -11.908], [1.593, 6.641, -12.088], [7.218, 12.18, -11.95], [0.659, 8.472, -12.047], [6.369, 9.856, -11.821], [3.041, 8.05, -11.757], [4.051, 4.198, -11.77], [3.963, 10.409, -11.793], [5.201, 0.375, -11.732], [0.756, 2.323, -11.71], [1.947, 11.888, -11.654], [7.388, 6.043, -11.743], [2.77, 0.97, -11.589], [1.652, 4.681, -11.55], [6.585, 7.86, -10.719], [3.295, 6.069, -10.602], [7.221, 3.975, -10.723], [0.718, 0.259, -10.651], [2.036, 9.768, -10.673], [4.687, 2.262, -10.545], [5.631, 11.404, -10.462], [3.662, 12.671, -10.27], [2.476, 3.015, -10.272], [1.262, 7.149, -10.08], [5.705, 7.861, -7.583], [5.823, 3.284, -8.47], [3.767, 6.616, -8.311], [5.786, 10.176, -8.326], [0.103, 0.039, -8.334], [7.588, 6.689, -8.35], [1.92, 9.974, -8.301], [3.828, 13.303, -8.051], [1.978, 3.371, -8.054], [5.843, 1.114, -7.502], [1.861, 7.76, -7.508], [3.962, 4.44, -7.446], [0.048, 11.149, -7.48], [7.652, 4.466, -7.483], [3.826, 11.07, -7.4], [1.925, 1.141, -7.384], [5.77, 7.773, -5.104], [1.923, 7.773, -5.104], [0.0, 11.104, -5.104], [5.77, 1.11, -5.104], [3.846, 11.104, -5.104], [1.923, 1.11, -5.104], [0.0, 4.442, -5.104], [3.846, 4.442, -5.104], [0.0, 8.883, -4.318], [3.846, 8.883, -4.318], [1.923, 12.214, -4.318], [0.0, 2.221, -4.318], [5.77, 12.214, -4.318], [3.846, 2.221, -4.318], [1.923, 5.552, -4.318], [5.77, 5.552, -4.318], [0.0, 8.883, -1.963], [3.846, 8.883, -1.963], [1.923, 12.214, -1.963], [0.0, 2.221, -1.963], [5.77, 12.214, -1.963], [3.846, 2.221, -1.963], [1.923, 5.552, -1.963], [5.77, 5.552, -1.963], [1.923, 9.993, -1.178], [5.77, 9.993, -1.178], [3.846, 13.324, -1.178], [1.923, 3.331, -1.178], [0.0, 0.0, -1.178], [5.77, 3.331, -1.178], [3.846, 6.662, -1.178], [0.0, 6.662, -1.178], [1.923, 9.993, 1.178], [5.77, 9.993, 1.178], [3.846, 13.324, 1.178], [1.923, 3.331, 1.178], [7.693, 13.324, 1.178], [5.77, 3.331, 1.178], [3.846, 6.662, 1.178], [7.693, 6.662, 1.178], [3.846, 11.104, 1.963], [0.0, 11.104, 1.963], [5.77, 1.11, 1.963], [3.846, 4.442, 1.963], [1.923, 1.11, 1.963], [0.0, 4.442, 1.963], [5.77, 7.773, 1.963], [1.923, 7.773, 1.963], [3.846, 11.104, 4.318], [7.693, 11.104, 4.318], [5.77, 1.11, 4.318], [3.846, 4.442, 4.318], [1.923, 1.11, 4.318], [7.693, 4.442, 4.318], [5.77, 7.773, 4.318], [1.923, 7.773, 4.318], [5.77, 12.214, 5.104], [1.923, 12.214, 5.104], [0.0, 2.221, 5.104], [5.77, 5.552, 5.104], [3.846, 2.221, 5.104], [1.923, 5.552, 5.104], [0.0, 8.883, 5.104], [3.846, 8.883, 5.104], [1.951, 12.08, 7.37], [7.63, 2.19, 7.429], [5.869, 12.27, 7.427], [3.638, 2.251, 7.482], [1.843, 5.609, 7.496], [0.013, 8.873, 7.483], [5.766, 5.395, 7.54], [3.996, 8.803, 7.561], [3.835, 13.279, 7.977], [0.16, 0.002, 8.219], [2.024, 9.895, 8.259], [3.867, 6.519, 8.309], [5.646, 3.086, 8.337], [1.684, 3.435, 8.358], [7.587, 6.708, 8.36], [5.886, 10.134, 8.353], [0.064, 9.969, 9.776], [3.373, 12.797, 10.169], [1.146, 0.243, 10.386], [5.106, 2.209, 10.553], [2.603, 9.673, 10.573], [7.245, 7.722, 10.573], [6.193, 11.559, 10.573], [0.799, 3.865, 10.606], [3.875, 5.925, 10.614], [3.105, 1.47, 11.5], [1.771, 11.562, 11.57], [5.126, 0.069, 11.534], [7.359, 5.711, 11.606], [4.168, 11.06, 11.498], [6.172, 9.522, 11.625], [4.02, 3.864, 11.639], [2.897, 7.674, 11.662], [0.718, 1.936, 11.75], [5.313, 7.251, 11.787], [6.452, 3.475, 11.843], [2.032, 5.326, 11.841], [0.89, 9.113, 11.922], [7.45, 12.945, 12.009], [5.464, 5.232, 12.0], [4.309, 9.046, 11.959], [7.624, 10.908, 12.062], [6.522, 1.44, 12.056], [1.052, 7.082, 12.087], [2.225, 3.234, 12.125], [3.308, 12.84, 12.241], [4.975, 2.063, 13.224], [2.855, 9.726, 13.225], [6.004, 11.514, 13.238], [1.754, 0.198, 13.27], [3.949, 5.879, 13.263], [0.664, 3.951, 13.311], [7.189, 7.704, 13.292], [5.047, 4.071, 13.475], [3.912, 7.893, 13.484], [0.648, 5.953, 13.53], [7.206, 9.763, 13.502], [6.115, 0.27, 13.512], [2.816, 11.721, 13.575], [1.754, 2.186, 13.601], [0.86, 11.224, 13.887], [6.381, 5.46, 13.926], [5.265, 9.261, 13.902], [1.966, 7.412, 13.925], [3.089, 3.629, 13.953], [7.454, 1.687, 13.958], [4.197, 13.142, 13.96], [2.465, 10.584, 15.018], [5.794, 12.467, 15.024], [4.694, 2.971, 15.025], [3.582, 6.774, 15.033], [1.37, 1.068, 15.061], [0.285, 4.869, 15.057], [6.878, 8.664, 15.028], [1.054, 9.227, 15.53], [4.352, 11.127, 15.503], [3.251, 1.62, 15.526], [2.161, 5.424, 15.547], [7.651, 13.025, 15.542], [6.56, 3.509, 15.551], [5.459, 7.314, 15.531], [3.462, 8.794, 15.499], [6.759, 10.687, 15.493], [5.656, 1.173, 15.52], [4.573, 4.988, 15.543], [2.364, 12.6, 15.539], [1.28, 3.085, 15.58], [0.18, 6.887, 15.554], [2.052, 7.449, 16.01], [5.331, 9.343, 15.99], [4.239, 13.148, 16.03], [3.157, 3.642, 16.023], [0.937, 11.241, 15.994], [7.53, 1.723, 16.028], [6.444, 5.535, 16.01], [2.539, 10.616, 17.118], [5.836, 12.506, 17.127], [4.738, 2.996, 17.134], [3.64, 6.82, 17.132], [1.437, 1.092, 17.144], [0.338, 4.912, 17.149], [6.93, 8.721, 17.122], [0.579, 10.151, 17.502], [3.869, 12.056, 17.508], [2.765, 2.546, 17.503], [1.676, 6.353, 17.504], [7.165, 0.633, 17.518], [6.065, 4.446, 17.506], [4.977, 8.25, 17.503], [1.692, 8.364, 17.806], [4.981, 10.259, 17.792], [3.883, 0.747, 17.803], [2.793, 4.558, 17.813], [0.59, 12.159, 17.8], [7.186, 2.651, 17.811], [6.091, 6.459, 17.807], [3.444, 10.954, 18.941], [6.743, 12.857, 18.947], [5.644, 3.349, 18.951], [4.547, 7.151, 18.95], [2.345, 1.446, 18.949], [1.252, 5.253, 18.96], [0.15, 9.052, 18.947], [3.576, 8.943, 19.42], [6.868, 10.842, 19.41], [5.772, 1.326, 19.405], [4.674, 5.139, 19.419], [2.474, 12.749, 19.408], [1.375, 3.238, 19.415], [0.28, 7.041, 19.423], [1.563, 10.441, 19.428], [4.86, 12.341, 19.431], [3.762, 2.828, 19.433], [2.665, 6.637, 19.441], [0.464, 0.924, 19.442], [7.06, 4.734, 19.442], [5.963, 8.537, 19.428], [1.693, 8.428, 19.906], [4.991, 10.325, 19.899], [3.89, 0.81, 19.896], [2.793, 4.621, 19.91], [0.589, 12.229, 19.897], [7.183, 2.718, 19.901], [6.091, 6.527, 19.908], [3.449, 11.016, 21.04], [6.74, 12.927, 21.042], [5.643, 3.417, 21.046], [4.549, 7.219, 21.048], [2.352, 1.507, 21.038], [1.258, 5.321, 21.066], [0.152, 9.124, 21.048], [4.568, 9.228, 21.35], [0.165, 11.133, 21.346], [6.761, 1.617, 21.338], [5.664, 5.429, 21.349], [3.463, 13.033, 21.331], [2.375, 3.524, 21.345], [1.264, 7.33, 21.354], [2.604, 8.761, 21.728], [5.898, 10.67, 21.721], [4.796, 1.156, 21.705], [3.692, 4.982, 21.729], [1.495, 12.577, 21.708], [0.402, 3.069, 21.709], [7.004, 6.866, 21.725], [3.091, 11.944, 22.812], [6.386, 0.526, 22.834], [5.288, 4.345, 22.838], [4.198, 8.137, 22.851], [1.988, 2.43, 22.811], [0.903, 6.239, 22.87], [7.492, 10.04, 22.849], [1.671, 10.6, 23.313], [4.967, 12.495, 23.304], [3.862, 2.989, 23.29], [2.775, 6.796, 23.361], [0.563, 1.072, 23.317], [7.162, 4.885, 23.317], [6.068, 8.693, 23.321], [4.083, 10.16, 23.327], [7.368, 12.065, 23.311], [6.27, 2.547, 23.298], [5.184, 6.363, 23.32], [2.98, 0.639, 23.306], [1.882, 4.459, 23.36], [0.784, 8.261, 23.32], [2.659, 8.814, 23.83], [5.961, 10.705, 23.827], [4.849, 1.204, 23.796], [3.76, 5.029, 23.827], [1.535, 12.622, 23.815], [0.439, 3.103, 23.786], [7.061, 6.895, 23.827]]}}], "notes_on_the_results": {"notes": ["the search could add or remove atoms at the chemical potentials given, as if from a reservoir, and the interface energy includes what that gained; had the two crystals been their only source, with pure elements left over, the same cells would give 0.85 J/m², or less if those elements reacted in turn"]}, "run_times": ["structure search with the learned potential PET-MAD, 3 runs (216 to 325 atoms): 1,875 to 2,722 s each on 16 vCPUs (AMD EPYC).", "r²SCAN relaxation in our DFT code, 2 runs (216 to 239 atoms): 222 to 278 s each on 16 vCPUs (AMD EPYC).", "r²SCAN single point in our DFT code (216 atoms): 2,081 s on 16 vCPUs (AMD EPYC).", "r²SCAN single point in our DFT code, 2 runs (239 to 325 atoms): 191 to 218 s each on 60 vCPUs (AMD EPYC).", "r²SCAN relaxation in our DFT code (325 atoms): 227 s on 60 vCPUs (Intel Xeon)."]}